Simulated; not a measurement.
{"formula": "KLiTiF6", "space_group": "P312", "property": "Bader charges", "method": {"name": "r²SCAN, with Bader's analysis of the density", "program": "our DFT code", "known_error": "In our tests on over 100 crystals, our DFT code's and VASP's mean charges of an element differed by 0.01 e in the median, and by about 0.3 e at most, in perchlorates, where our DFT code's match a calculation with all the electrons."}, "notes": ["A Bader charge is not an oxidation state: in a salt it's usually smaller, and in an alloy it also counts how the atoms share the space.", "Our own script averages the atoms' charges, and gives any maximum of the density on a bond between two like atoms of a non-metal or metalloid to those atoms.", "The remaining notes are on the crystal's structure and ground state.", "The gap of a halide in r²SCAN is typically 25 to 35% too narrow, by our tests."], "values": {"mean_charges_e": {"K": 0.93, "Li": 0.92, "Ti": 2.54, "F": -0.73}, "mean_basin_volumes_Å3": {"K": 20.4, "Li": 2.9, "Ti": 6.5, "F": 16.1}}, "structure": {"cell": {"a": 5.189, "c": 5.694}, "sites": [["K", "1a", 0, 0, 0], ["Li", "1d", "1/3", "2/3", 0.5], ["Ti", "1f", "2/3", "1/3", 0.5], ["F", "6l", 0.3892, 0.0207, 0.3122]], "relaxed_in": "r²SCAN", "starting_structure": "a calculated one from the Alexandria database"}, "ground_state": {"method": "r²SCAN", "program": "our DFT code", "energy_above_hull_meV_per_atom": 8, "magnetic_order": "none"}, "notes_on_the_results": {"notes": ["The basins leave out 5% of the cell, where the density is under 0.001 electrons per bohr³."]}, "run_times": {"this_property": ["Our DFT code, r²SCAN single point with Bader charges (9 atoms, 7×7×7 k-mesh): 15 s on 4 vCPUs (Intel Xeon)."]}}